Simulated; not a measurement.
{"formula": "Ru2Sb3P", "space_group": "Pm", "property": "Bader charges", "method": {"name": "r²SCAN, with Bader's analysis of the density", "program": "our DFT code", "known_error": "In our tests on over 100 crystals, our DFT code's and VASP's mean charges of an element differed by 0.01 e in the median, and by about 0.3 e at most, in perchlorates, where our DFT code's match a calculation with all the electrons."}, "notes": ["Sites are numbered by element in the order of the structure's list, and are given only where an element's atoms differ by 0.05 e or more.", "A Bader charge is not an oxidation state: in a salt it's usually smaller, and in an alloy it also counts how the atoms share the space.", "Our own script averages the atoms' charges, and gives any maximum of the density on a bond between two like atoms of a non-metal or metalloid to those atoms.", "The values leave out spin–orbit coupling."], "caution": "The crystal's structure or ground state is in some doubt; see the notes after the results.", "structure": {"cell": {"a": 5.785, "b": 3.141, "c": 6.535, "beta": 92.05}, "sites": [["Ru", "1a", 0, 0, 0], ["Ru", "1b", 0.4575, 0.5, 0.4652], ["Sb", "1a", 0.1529, 0, 0.6305], ["Sb", "1a", 0.7867, 0, 0.3438], ["Sb", "1b", 0.6365, 0.5, 0.8585], ["P", "1b", 0.2821, 0.5, 0.1288]], "relaxed_in": "r²SCAN", "starting_structure": "a calculated one from the Open Quantum Materials Database"}, "values": {"mean_charges_e": {"Ru": -0.23, "Sb": 0.23, "P": -0.24}, "charges_of_unlike_sites_e": {"Ru1": -0.17, "Ru2": -0.29}, "mean_basin_volumes_Å3": {"Ru": 17.3, "Sb": 22.1, "P": 17.8}}, "ground_state": {"method": "r²SCAN", "program": "our DFT code", "energy_above_hull_meV_per_atom": 88, "magnetic_order": "none"}, "notes_on_the_results": {"notes": ["The remaining notes are on the crystal's structure and ground state.", "In r²SCAN, a gap as narrow as this crystal's is often half the real one, or less."]}, "run_times": {"this_property": ["Our DFT code, r²SCAN single point with Bader charges (6 atoms, 756 k-points): 44 s on 4 vCPUs (AMD EPYC)."]}}